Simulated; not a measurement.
{"formula": "Ho5Re2O12", "space_group": "C2/m", "property": "infrared spectrum", "method": {"name": "PBEsol+U (U = 2.5 eV on Re), from the harmonic vibrations at Γ and the Born charges", "program": "our DFT code", "known_error": "In our tests of r²SCAN on 200 measured infrared and Raman lines of 41 crystals, half of the frequencies were within 1.6% and nine in ten within 7%, soft ones worst, but no intensity was compared with a measurement; none of those tests used our PAW files with 4f in the core or was on a magnet or was in PBEsol+U."}, "notes": ["By symmetry, the optical modes are 26A + 28B, seen in both Raman and infrared spectra.", "Only a few kinds of bond are examined in naming a mode's motion, so it may also stretch others.", "The lines are at their harmonic, transverse frequencies. Stability away from Γ wasn't calculated. Intensities are areas, averaged over directions and for a mole of the formula as it's written. A relative one has the largest as 100. Brackets give the direction of the field that is absorbed. Only the main shares of the kinetic energy are given.", "The remaining notes are on the crystal's structure and ground state.", "Ho is calculated as trivalent, with its 4f electrons held in the core, so their moment and levels are left out. Its PAW file is pslibrary's, regenerated with an added f projector that was set by agreement with VASP.", "The ground state's band edges weren't searched for again with spin–orbit coupling, so its gap with that may be too wide. The ground state's two gaps alone don't show whether spin–orbit coupling has inverted the bands.", "The ground state's values with spin–orbit coupling are our DFT code's without it, plus the changes that VASP finds in r²SCAN, since our DFT code can't add it with our PAW files that hold 4f electrons in the core.", "r²SCAN can choose the wrong magnetic order, or give one to a crystal that really has none."], "caution": "Some of these results are doubtful; see the notes after them.", "structure": {"cell": {"a": 12.307, "b": 5.594, "c": 7.457, "beta": 107.94}, "sites": [["Ho", "2a", 0, 0, 0], ["Ho", "4i", 0.3034, 0, 0.1413], ["Ho", "4i", 0.3143, 0, 0.6752], ["Re", "4h", 0, 0.2132, 0.5], ["O", "4i", -0.0013, 0, 0.7066], ["O", "4i", 0.4989, 0, 0.3224], ["O", "8j", 0.154, 0.2521, 0.0736], ["O", "8j", 0.1651, 0.2532, 0.5844]], "relaxed_in": "r²SCAN", "starting_structure": "a measured one from the Crystallography Open Database"}, "values": {"infrared_active_lines": 54, "strongest_line_cm-1": 332, "its_intensity_km_per_mol": 2681, "total_intensity_km_per_mol": 15968, "highest_polar_longitudinal_frequency_cm-1": 836, "lines": [{"frequency_cm-1": 67, "symmetry": "B (⊥ b)", "relative_intensity": 1, "raman_active": true, "kinetic_energy": "Ho 57%, Re 34%"}, {"frequency_cm-1": 76, "symmetry": "A (∥ b)", "relative_intensity": 3, "raman_active": true, "kinetic_energy": "Re 46%, Ho 43%"}, {"frequency_cm-1": 96, "symmetry": "B (⊥ b)", "relative_intensity": 3, "raman_active": true, "kinetic_energy": "Ho 69%, Re 23%"}, {"frequency_cm-1": 105, "symmetry": "A (∥ b)", "relative_intensity": 0, "raman_active": true, "kinetic_energy": "Ho 97%"}, {"frequency_cm-1": 106, "symmetry": "B (⊥ b)", "relative_intensity": 0, "raman_active": true, "kinetic_energy": "Ho 86%"}, {"frequency_cm-1": 116, "symmetry": "A (∥ b)", "relative_intensity": 0, "raman_active": true, "kinetic_energy": "Ho 95%"}, {"frequency_cm-1": 128, "symmetry": "A (∥ b)", "relative_intensity": 0, "raman_active": true, "kinetic_energy": "Ho 97%"}, {"frequency_cm-1": 131, "symmetry": "B (⊥ b)", "relative_intensity": 4, "raman_active": true, "kinetic_energy": "Ho 89%"}, {"frequency_cm-1": 137, "symmetry": "A (∥ b)", "relative_intensity": 0, "raman_active": true, "kinetic_energy": "Ho 91%"}, {"frequency_cm-1": 149, "symmetry": "A (∥ b)", "relative_intensity": 0, "raman_active": true, "kinetic_energy": "Ho 95%"}, {"frequency_cm-1": 152, "symmetry": "B (⊥ b)", "relative_intensity": 4, "raman_active": true, "kinetic_energy": "Re 68%, Ho 27%"}, {"frequency_cm-1": 162, "symmetry": "B (⊥ b)", "relative_intensity": 0, "raman_active": true, "kinetic_energy": "Ho 60%, Re 37%"}, {"frequency_cm-1": 168, "symmetry": "A (∥ b)", "relative_intensity": 0, "raman_active": true, "kinetic_energy": "Ho 66%, O 33%"}, {"frequency_cm-1": 172, "symmetry": "B (⊥ b)", "relative_intensity": 2, "raman_active": true, "kinetic_energy": "Ho 66%, O 19%, Re 15%"}, {"frequency_cm-1": 183, "symmetry": "B (⊥ b)", "relative_intensity": 16, "raman_active": true, "kinetic_energy": "Ho 45%, O 31%, Re 24%"}, {"frequency_cm-1": 201, "symmetry": "A (∥ b)", "relative_intensity": 0, "raman_active": true, "kinetic_energy": "O 67%, Ho 32%"}, {"frequency_cm-1": 204, "symmetry": "B (⊥ b)", "relative_intensity": 19, "raman_active": true, "kinetic_energy": "Ho 76%"}, {"frequency_cm-1": 206, "symmetry": "B (⊥ b)", "relative_intensity": 3, "raman_active": true, "kinetic_energy": "Ho 41%, Re 30%, O 29%"}, {"frequency_cm-1": 222, "symmetry": "B (⊥ b)", "relative_intensity": 12, "raman_active": true, "kinetic_energy": "O 44%, Ho 31%, Re 25%"}, {"frequency_cm-1": 261, "symmetry": "A (∥ b)", "relative_intensity": 0, "raman_active": true, "kinetic_energy": "Re 89%"}, {"frequency_cm-1": 272, "symmetry": "A (∥ b)", "relative_intensity": 1, "raman_active": true, "kinetic_energy": "O 98%"}, {"frequency_cm-1": 288, "symmetry": "B (⊥ b)", "relative_intensity": 4, "raman_active": true, "kinetic_energy": "O 85%"}, {"frequency_cm-1": 296, "symmetry": "A (∥ b)", "relative_intensity": 24, "raman_active": true, "kinetic_energy": "O 98%"}, {"frequency_cm-1": 299, "symmetry": "B (⊥ b)", "relative_intensity": 40, "raman_active": true, "kinetic_energy": "O 88%"}, {"frequency_cm-1": 315, "symmetry": "B (⊥ b)", "relative_intensity": 4, "raman_active": true, "kinetic_energy": "O 94%"}, {"frequency_cm-1": 332, "symmetry": "A (∥ b)", "relative_intensity": 100, "raman_active": true, "kinetic_energy": "O 91%"}, {"frequency_cm-1": 338, "symmetry": "A (∥ b)", "relative_intensity": 1, "raman_active": true, "kinetic_energy": "O 96%"}, {"frequency_cm-1": 339, "symmetry": "B (⊥ b)", "relative_intensity": 44, "raman_active": true, "kinetic_energy": "O 86%"}, {"frequency_cm-1": 343, "symmetry": "A (∥ b)", "relative_intensity": 0, "raman_active": true, "kinetic_energy": "O 98%"}, {"frequency_cm-1": 347, "symmetry": "B (⊥ b)", "relative_intensity": 0, "raman_active": true, "kinetic_energy": "O 97%"}, {"frequency_cm-1": 357, "symmetry": "A (∥ b)", "relative_intensity": 4, "raman_active": true, "kinetic_energy": "O 96%"}, {"frequency_cm-1": 380, "symmetry": "B (⊥ b)", "relative_intensity": 2, "raman_active": true, "kinetic_energy": "O 99%"}, {"frequency_cm-1": 389, "symmetry": "A (∥ b)", "relative_intensity": 1, "raman_active": true, "kinetic_energy": "O 97%"}, {"frequency_cm-1": 392, "symmetry": "A (∥ b)", "relative_intensity": 7, "raman_active": true, "kinetic_energy": "O 94%", "motion": "stretches Re–O"}, {"frequency_cm-1": 396, "symmetry": "B (⊥ b)", "relative_intensity": 0, "raman_active": true, "kinetic_energy": "O 99%", "motion": "stretches Re–O"}, {"frequency_cm-1": 404, "symmetry": "B (⊥ b)", "relative_intensity": 39, "raman_active": true, "kinetic_energy": "O 96%"}, {"frequency_cm-1": 412, "symmetry": "B (⊥ b)", "relative_intensity": 1, "raman_active": true, "kinetic_energy": "O 99%"}, {"frequency_cm-1": 419, "symmetry": "B (⊥ b)", "relative_intensity": 62, "raman_active": true, "kinetic_energy": "O 95%"}, {"frequency_cm-1": 438, "symmetry": "A (∥ b)", "relative_intensity": 0, "raman_active": true, "kinetic_energy": "O 97%"}, {"frequency_cm-1": 464, "symmetry": "A (∥ b)", "relative_intensity": 0, "raman_active": true, "kinetic_energy": "O 98%"}, {"frequency_cm-1": 474, "symmetry": "B (⊥ b)", "relative_intensity": 2, "raman_active": true, "kinetic_energy": "O 96%", "motion": "stretches Re–O"}, {"frequency_cm-1": 489, "symmetry": "B (⊥ b)", "relative_intensity": 19, "raman_active": true, "kinetic_energy": "O 95%", "motion": "stretches Re–O"}, {"frequency_cm-1": 491, "symmetry": "B (⊥ b)", "relative_intensity": 6, "raman_active": true, "kinetic_energy": "O 97%"}, {"frequency_cm-1": 512, "symmetry": "A (∥ b)", "relative_intensity": 38, "raman_active": true, "kinetic_energy": "O 99%", "motion": "stretches Re–O"}, {"frequency_cm-1": 516, "symmetry": "A (∥ b)", "relative_intensity": 0, "raman_active": true, "kinetic_energy": "O 98%", "motion": "stretches Re–O"}, {"frequency_cm-1": 529, "symmetry": "A (∥ b)", "relative_intensity": 0, "raman_active": true, "kinetic_energy": "O 100%"}, {"frequency_cm-1": 532, "symmetry": "A (∥ b)", "relative_intensity": 0, "raman_active": true, "kinetic_energy": "O 100%"}, {"frequency_cm-1": 561, "symmetry": "B (⊥ b)", "relative_intensity": 10, "raman_active": true, "kinetic_energy": "O 98%"}, {"frequency_cm-1": 596, "symmetry": "B (⊥ b)", "relative_intensity": 13, "raman_active": true, "kinetic_energy": "O 95%", "motion": "stretches Re–O"}, {"frequency_cm-1": 611, "symmetry": "A (∥ b)", "relative_intensity": 8, "raman_active": true, "kinetic_energy": "O 99%", "motion": "stretches Re–O"}, {"frequency_cm-1": 636, "symmetry": "B (⊥ b)", "relative_intensity": 45, "raman_active": true, "kinetic_energy": "O 94%", "motion": "stretches Re–O"}, {"frequency_cm-1": 726, "symmetry": "A (∥ b)", "relative_intensity": 0, "raman_active": true, "kinetic_energy": "O 99%", "motion": "stretches Re–O"}, {"frequency_cm-1": 731, "symmetry": "B (⊥ b)", "relative_intensity": 49, "raman_active": true, "kinetic_energy": "O 93%", "motion": "stretches Re–O"}, {"frequency_cm-1": 836, "symmetry": "A (∥ b)", "relative_intensity": 0, "raman_active": true, "kinetic_energy": "O 99%", "motion": "stretches Re–O"}]}, "ground_state": {"method": "r²SCAN", "program": "our DFT code", "energy_above_hull_meV_per_atom": 0, "magnetic_order_without_4f_moments": "ferromagnetic", "kind_of_order_is_decided_in_this_method": false}, "notes_on_the_results": {"notes": ["In r²SCAN the gap is under 0.3 eV, so the crystal was relaxed again in PBEsol+U, with a U of 2.5 eV on Re. These results are for that crystal, and the structure that is given is the one from which it began. The new cell is 0.7% smaller, with the space group C2, and its gap on the k-mesh is 0.57 eV. Any axes, sites and symmetries in these results are that group's.", "The Born charges, as means over directions and each element's atoms, are 3.95 for Ho, 4.21 for Re and −2.35 for O. A line's dipole needn't follow from the mean Born charges, since their principal values run from 3.05 to 5.38 for Ho, from 1.95 to 5.87 for Re and from −3.91 to −0.85 for O.", "Spin–orbit coupling may invert the bands, and these values, which leave it out, could then be far off.", "The remaining notes are on the crystal's structure and ground state.", "The magnetic order is undecided, since the lowest states are too close to rank with confidence.", "In r²SCAN, a gap as narrow as this crystal's is often half the real one, or less."]}, "run_times": {"this_property": ["Our DFT code, PBEsol+U single point, 8 runs (19 atoms, spin-polarised): from 21 s (30 k-points, light settings) to 58 s (36 k-points) on 4 vCPUs (Intel Xeon), summing to 5.6 min.", "Our DFT code, PBEsol+U single point, 2 runs (19 atoms, spin-polarised): 39 s (240 k-points) and 59 s (200 k-points) on 16 vCPUs.", "Our DFT code, PBEsol+U search for the lowest filling of the orbitals, 3 runs (19 atoms, 15 k-points, spin-polarised, light settings): 17 s to 3.8 min each on 4 vCPUs (Intel Xeon), summing to 5.2 min.", "Our DFT code, PBEsol+U relaxation, 2 runs (19 atoms, 100 k-points, spin-polarised): 80 s (2 steps) and 2.5 min (9 steps) on 16 vCPUs.", "Our DFT code, PBEsol+U single point with band energies, 2 runs (19 atoms, 200 k-points, spin-polarised): 45 s (bands at 21 k-points) and 46 s (bands at 156 k-points) on 16 vCPUs.", "Our DFT code, PBEsol+U DFPT Γ-point phonons, permittivity and Born charges with their ground state (19 atoms, 200 k-points, 480-point k-mesh for the field's response in a reduced basis, spin-polarised): 76 min on 32 vCPUs (Intel Xeon).", "Together these used 43 vCPU-hours."]}}